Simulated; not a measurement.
{"formula": "TlSrCrCl6", "space_group": "P-31c", "property": "effective masses", "method": {"name": "r²SCAN+U+rVV10 without spin–orbit coupling or phonons, as the bare bands' conductivity masses, averaged over each edge's carriers at 300 K", "program": "The DFT code and BoltzTraP2 26.3.1"}, "notes": ["A carrier's mass is the harmonic mean over directions.", "The distance to the next band is the least at one k-point, among the states within 0.1 eV of the edge.", "The masses are averaged over magnetic domains.", "Spin–orbit coupling on its heavy atoms can change the masses markedly.", "The moments are held in their order, which a real crystal may have lost at 300 K. Another order, even of nearly the same energy, can halve or double a heavy mass.", "These masses can depend strongly on the U, and with the same U two codes differed by a quarter in one of our tests. Real carriers in such a crystal may hop as small polarons, which are left out.", "The remaining notes are on the crystal's structure and ground state.", "In our tests on five chlorides and bromides, the gap in r²SCAN with a U was up to 1.5 eV too narrow.", "r²SCAN+U+rVV10 can choose the wrong magnetic order, or give one to a crystal that really has none."], "caution": "Some of these results are doubtful; see the notes after them.", "structure": {"cell": {"a": 7.02, "c": 12.345}, "sites": [["Tl", "2b", 0, 0, 0], ["Sr", "2c", "1/3", "2/3", 0.25], ["Cr", "2d", "2/3", "1/3", 0.25], ["Cl", "12i", 0.0552, 0.3983, 0.6376]], "relaxed_in": "r²SCAN+U+rVV10 (U = 1 eV on Cr)", "starting_structure": "a calculated one from the Alexandria database"}, "values": {"electron_mass_mₑ": 4.3, "electron_masses_by_direction_mₑ": {"in the ab plane": 5.0, "along c": 3.4}, "electron_density_of_states_mass_mₑ": 5.8, "effective_density_of_conduction_states_at_300_K_per_cm3": 3.5e+20, "distance_to_the_next_conduction_band_of_its_spin_eV": 0.0, "hole_mass_mₑ": 0.79, "hole_masses_by_direction_mₑ": {"in the ab plane": 0.77, "along c": 0.85}, "hole_density_of_states_mass_mₑ": 0.75, "effective_density_of_valence_states_at_300_K_per_cm3": 1.6e+19, "distance_to_the_next_valence_band_of_its_spin_eV": 0.22}, "ground_state": {"method": "r²SCAN+U+rVV10", "program": "dft", "energy_above_hull_meV_per_atom": 77, "magnetic_order": "antiferromagnetic", "kind_of_order_is_decided_in_this_method": false}, "notes_on_the_results": {"notes": ["The magnetic cell is twice as large as the crystal's primitive cell. That folds the bands, so the next band can be the same one, brought from another wavevector.", "The remaining notes are on the crystal's structure and ground state.", "The magnetic order is undecided, since the lowest states are too close to rank with confidence. The spins lie 7.0 Å or more apart and hardly couple, so they would be paramagnetic at all but the lowest temperatures."], "on_the_method": {"known_error": "We have no test on magnets or on bands as narrow as its electrons', whose masses depend strongly on the functional and the U, and whose real carriers often hop as small polarons."}}, "run_times": {"this_property": ["r²SCAN+U+rVV10 single point with band energies, 10 runs (36 atoms, 54 k-points, spin-polarised): from 27 s (bands at 1 k-point) to 5.2 min (bands at 160 k-points) on 16 vCPUs, summing to 34 min.", "BoltzTraP2, band interpolation and Boltzmann transport (36 atoms, 16 bands, 465 irreducible k-points): 10 s on 4 vCPUs (Intel Xeon).", "Together these used 9.0 vCPU-hours."]}}